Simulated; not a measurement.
{"formula": "HfPd3Ga2", "space_group": "P-3m1", "property": "plasma frequency and Fermi velocity", "method": {"name": "r²SCAN", "program": "The DFT code and BoltzTraP2 26.3.1", "known_error": "In our tests on 28 metals, its plasma frequencies missed the measured ones by 13% in the median and were mostly too high, most of all in the magnets Fe and FeSn, at 1.7 and 2.6 times the measured."}, "notes": ["BoltzTraP2 interpolated the bands from 2234 irreducible k-points. The sums over the Fermi surface are at 300 K, without spin–orbit coupling. The plasma frequency is Drude's, unscreened. All electrons are taken to have one mean free path λ, which isn't calculated. Correlations that make electrons heavier are left out."], "structure": {"cell": {"a": 4.44, "c": 11.042}, "sites": [["Hf", "2d", "1/3", "2/3", 0.1737], ["Pd", "2c", 0, 0, 0.2754], ["Pd", "2d", "1/3", "2/3", 0.4289], ["Pd", "2d", "1/3", "2/3", 0.9266], ["Ga", "1a", 0, 0, 0], ["Ga", "1b", 0, 0, 0.5], ["Ga", "2d", "1/3", "2/3", 0.6756]], "relaxed_in": "r²SCAN", "starting_structure": "a calculated one from the Alexandria database"}, "values": {"plasma_frequency_eV": 4.39, "rms_fermi_velocity_1e5_m_per_s": 5.31, "resistivity_times_mean_free_path_1e-16_ohm_m2": 14.6, "lowest_plasma_frequency_eV": 3.2, "highest_plasma_frequency_eV": 4.87, "resistivity_times_mean_free_path_along_best_axis_1e-16_ohm_m2": 12.0, "resistivity_times_mean_free_path_along_worst_axis_1e-16_ohm_m2": 26.0}, "ground_state": {"method": "r²SCAN", "program": "dft", "energy_above_hull_meV_per_atom": 68, "magnetic_order": "none"}, "notes_on_the_results": {"notes": ["The plasma frequency is 4.87 eV in the ab plane and 3.20 along c, with a root mean square of 4.39. On their own k-mesh, these sums have 0.41 states per eV and atom at the Fermi level.", "The resistivity times λ is 12.0 × 10⁻¹⁶ Ω m² in the ab plane and 26.0 along c, with a harmonic mean of 14.6."]}, "run_times": {"this_property": ["r²SCAN single point with band energies (12 atoms, 243 k-points, bands at 60 k-points): 30 s on 4 vCPUs (AMD EPYC).", "r²SCAN single point with band energies, 10 runs (12 atoms, 243 k-points): from 14 s (bands at 119 k-points) to 43 s (bands at 320 k-points) on 16 vCPUs (Intel Xeon), summing to 5.2 min.", "BoltzTraP2, band interpolation and Boltzmann transport, 5 runs (12 atoms, 8 bands): from 6 s (60 irreducible k-points) to 36 s (2,234 irreducible k-points) on 4 vCPUs (Intel Xeon), summing to 63 s.", "Together these used 90 vCPU-minutes."]}}